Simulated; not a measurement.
{"formula": "BaHo2CuO5", "space_group": "Pnma", "property": "a calculation that gave no result", "of": "the electronic and static permittivities, Born charges and optical vibrations at Γ", "method": {"name": "the dielectric response, starting from the crystal as relaxed in r²SCAN+D4", "program": "our DFT code", "in_general": "Perturbation theory gives the electronic permittivity and, except in most magnets, the Born charges. Where it can't take the ground state's functional, another stands in. Harmonic vibrations give the ions' part. Against measurements, r²SCAN's electronic permittivity was typically 5% off (HSE06's 2%), at worst 31% high or 66% low, and the top frequency 3%. Across 120 crystals, r²SCAN's static permittivity was typically 4% off below 20, and 21% above. Our DFT code gives the electrons' response and force constants. A repeat uses VASP. Our own scripts take slopes where runs give only forces or Berry phases, impose symmetry and sum rules, find the modes, and apply Gonze and Lee's formulas.", "caveats": ["Our PAW files hold the 4f electrons of Ho in the core, as those of a trivalent ion, so its 4f moments and levels are left out unless a method treats that shell by name."]}, "notes": ["Its times may leave out other runs that it had begun."], "structure": {"cell": {"a": 12.074, "b": 5.622, "c": 7.085}, "sites": [["Ba", "4c", 0.0951, 0.25, 0.0697], ["Ho", "4c", 0.2119, 0.25, 0.6156], ["Ho", "4c", 0.4257, 0.25, 0.8975], ["Cu", "4c", 0.3393, 0.25, 0.2843], ["O", "4c", 0.3994, 0.25, 0.5825], ["O", "8d", 0.0674, 0.5062, 0.6643], ["O", "8d", 0.2275, 0.004, 0.3564]], "relaxed_in": "r²SCAN+D4", "starting_structure": "a measured one from the Crystallography Open Database"}, "notes_on_the_results": {"notes": ["It was stopped before it finished."]}, "run_times": {"this_calculation": ["Our DFT code, r²SCAN+D4 finite-difference Γ-point phonons with their ground state, unfinished (72 atoms, 16 k-points, spin-polarised): 5.4 h on 16 vCPUs (AMD EPYC)."]}}